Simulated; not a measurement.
{"formula": "Na4La3CeSe8", "space_group": "R-3m", "property": "effective masses", "method": {"name": "r²SCAN+rVV10 without spin–orbit coupling or phonons, as the bare bands' conductivity masses, averaged over each edge's carriers at 300 K", "program": "The DFT code and BoltzTraP2 26.3.1"}, "notes": ["A carrier's mass is the harmonic mean over directions.", "The distance to the next band is the least at one k-point, among the states within 0.1 eV of the edge.", "A density-of-states mass is that of one band with both spins which would hold as many carriers.", "The moments are held in their order, which a real crystal may have lost at 300 K. Another order, even of nearly the same energy, can halve or double a heavy mass.", "Values are capped at 50 mₑ. A heavier mass is only rough, and the interpolation's noise can make it far too light.", "The calculated cell is nearly 4 copies of a smaller one. That folds the bands, so the next band can be the same one, brought from another wavevector.", "The remaining notes are on the crystal's structure and ground state.", "r²SCAN leaves the 4f electron of trivalent Ce at the Fermi level, which can make an insulator a metal. A partly filled 4f shell has several states in r²SCAN, and a calculation can end in one that is up to 0.1 eV per atom above the lowest.", "r²SCAN+rVV10 can choose the wrong magnetic order, or give one to a crystal that really has none."], "caution": "Some of these results are doubtful; see the notes after them.", "values": {"electron_mass_mₑ": 4.8, "electron_masses_by_direction_mₑ": {"in the ab plane": 4.9, "along c": 4.7}, "electron_density_of_states_mass_mₑ": 3.2, "effective_density_of_conduction_states_at_300_K_per_cm3": 1.4e+20, "distance_to_the_next_conduction_band_of_its_spin_eV": 0.0, "distance_to_the_conduction_bottom_of_the_other_spin_eV": 0.05, "hole_mass_mₑ": "over 50", "hole_masses_by_direction_mₑ": {"in the ab plane": "over 50", "along c": "over 50"}, "hole_density_of_states_mass_mₑ": 18, "effective_density_of_valence_states_at_300_K_per_cm3": 2e+21, "distance_to_the_next_valence_band_of_its_spin_eV": 1.47, "distance_to_the_valence_top_of_the_other_spin_eV": 1.46}, "structure": {"cell": {"a": 8.678, "c": 20.52}, "sites": [["Na", "3a", 0, 0, 0], ["Na", "9e", 0.5, 0, 0], ["La", "9d", 0.5, 0, 0.5], ["Ce", "3b", 0, 0, 0.5], ["Se", "6c", 0, 0, 0.2476], ["Se", "18h", 0.1655, 0.8345, 0.5805]], "relaxed_in": "r²SCAN+rVV10", "starting_structure": "a calculated one from the Alexandria database"}, "ground_state": {"method": "r²SCAN+rVV10", "program": "dft", "energy_above_hull_meV_per_atom": 0, "magnetic_order": "ferromagnetic", "kind_of_order_is_decided_in_this_method": false}, "notes_on_the_results": {"notes": ["Holes: 3200 mₑ in the ab plane and 8500 along c, with a harmonic mean of 4000. Their density-of-states mass, that of one band with both spins which would hold as many carriers as all their valleys do, is 18.4 mₑ. At the edge's own wavevector, the next band of its spin lies 1.71 eV lower. Among the states within 0.1 eV of the edge, that vertical distance falls to about 1.47 eV. The other spin's edge lies about 1.46 eV lower.", "The gap of these bands, 0.97 eV, is well under HSE06's, 2.82, so their edges may be other states than the real ones, or have other shapes.", "The conduction band may be cerium's 4f, which r²SCAN misplaces.", "The remaining notes are on the crystal's structure and ground state.", "The magnetic order is undecided, since the lowest states are too close to rank with confidence. The spins lie 8.5 Å or more apart and hardly couple, so they would be paramagnetic at all but the lowest temperatures.", "Beside the open 4f shell of trivalent Ce, the gap in r²SCAN+rVV10 usually opens at the 4f levels, and one of this size was typically a third of HSE06's in our tests."], "on_the_method": {"known_error": "We have no test on magnets or on bands as narrow as its electrons' and holes', whose masses depend strongly on the functional, and whose real carriers often hop as small polarons."}}, "run_times": {"this_property": ["r²SCAN+rVV10 single point with band energies, 6 runs (16 atoms, 108 k-points, spin-polarised): from 84 s (bands at 73 k-points) to 3.0 min (bands at 320 k-points) on 16 vCPUs (Intel Xeon), summing to 13 min.", "BoltzTraP2, band interpolation and Boltzmann transport (16 atoms, 10 bands, 321 irreducible k-points): 9 s on 4 vCPUs (AMD EPYC).", "Together these used 3.6 vCPU-hours."]}}